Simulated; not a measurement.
{"material": "amorphous Pr₀.₉Sc₀.₁O₁.₅ on monolayer MoS₂", "family": "amorphous insulators on monolayer channels", "design": {"channel": "MoS2", "host": "Pr", "guest": "Sc", "share": 0.1, "nitrogen": 0}, "what": "one periodic stack of amorphous Pr₀.₉Sc₀.₁O₁.₅ and monolayer MoS₂, with two interfaces", "formula": "Mo12Pr36Sc4H8O64S24", "method": "A stack is periodic, with one perfect trigonal prismatic sheet of 12 formula units between the two faces of a film of the insulator. The film was melted and quenched alone by the learned potential PET-MAD, with every mass set to 25 u, and four hydrogens on each face, which extra anions balance (two H₂O in an oxide). Restraints kept it within 21 Å, the anions apart, and each hydrogen on an anion near its face. That potential, with D3's dispersion, laid the sheet on the film and set the stack's height. Then r²SCAN+rVV10 relaxed its atoms for up to about eight steps at Γ, and r²SCAN at one other k-point lined up the sheet and the film's middle by the potentials at their atoms. The insulator's edges are medians over 6 cells of the glass alone, which PET-MAD quenched and r²SCAN relaxed. They are from PBE0 with 1/ε∞ of exact exchange, in one snapshot of PET-MAD's zero-point and 300 K vibrations. The sheet is cut from the 2H crystal, as r²SCAN+rVV10 relaxes that. Its edges are the free sheet's in HSE06, each moved as spin–orbit coupling moves r²SCAN's. The code is our DFT code, but for the crystal, the spin–orbit shifts and the glass's ε∞, which are VASP's.", "check_against_measurements": {"summary": "This method failed its check, against 20 barriers for holes by photoemission on MoS₂ and WS₂ of one or more layers. A change of insulator was 1.31 eV off (root mean square), where 0.5 was allowed and predicting no change gives 1.28. The values were 1.0 eV off, and the worst, one each of TiO₂ and ZnO, 2.5 eV. Three changes of channel on silica were 0.95 eV off, against 0.57. Six conduction edges by internal photoemission were from 0.4 eV too low to 1.4 eV too high. These figures are from before hydrogen was tethered to the anions in the melt. The channel's gap, which the barrier for electrons subtracts, is unchecked, as are the density, the permittivity and the bonds.", "properties": {}}, "known_limit": "Where our DFT code holds a lanthanide's 4f shell in the core, it uses pslibrary's PAW files with an added f projector. That projector was set by agreement with VASP, so a repeat in VASP isn't wholly independent.", "caveats": ["The barriers rest on the dipoles of the film's faces, which the potential and the assumed amount of hydrogen set, and the standard errors leave that out. The potential feels no long-range field, and nothing keeps a film unpolarised. So a stack's barriers are for the film's middle, between faces whose own can differ by 2 eV. An insulator that is grown on a sheet may meet it quite differently, and its screening of the sheet's gap isn't included.", "A stack has a gap if r²SCAN gives it over 0.3 eV at its one k-point. The others are averaged in, and the mean is unsound if they are the majority.", "The learned potential treated Pr as La. DFT has Pr with its 4f shell in the core, so the edges leave out any 4f levels.", "By our own rule, a cell is partly crystallised if its cations' strongest Bragg peak is over half a perfect crystal's. Glassy ones have 0.15 to 0.4 of it, and some lie between.", "The hybrid's gaps of these glasses can miss those of real films by about 2 eV either way. Silica's is 9.9 eV against a measured 8.9 (Afanas'ev and Stesmans, 2000).", "The quick quench leaves defects in some films, such as molecules of water, or silicon with under four anions."], "this_stack": {"electron_barrier_ev": 3.123, "hole_barrier_ev": -0.254, "r2scan_gap_at_one_k_point_ev": 0.955}, "mean_of_all_stacks": {"electron_barrier_ev": 3.476, "hole_barrier_ev": -0.607, "percent_with_a_gap": 75.0}, "partly_crystallised": false, "strongest_bragg_peak_of_the_cations": 0.417, "closest_pair_across_without_hydrogen": {"atoms": "S–O", "angstrom": 2.75}, "hydrogens_on_no_anion": 0, "oxygens_with_two_or_more_hydrogens": 0, "quench_ps": 14.4, "structure_from_learned_potential": {"lattice_angstrom": [[11.0, 0.0, 0.0], [-5.5, 9.526, 0.0], [0.0, 0.0, 24.74]], "sites_fractional": [["Mo", 0.1532, 0.6371, 0.0549], ["S", 0.8227, 0.3083, 0.9912], ["S", 0.8228, 0.3043, 0.1176], ["Mo", 0.3219, 0.9743, 0.0548], ["S", 0.9834, 0.6371, 0.9949], ["S", 0.9889, 0.6401, 0.1187], ["Mo", 0.1573, 0.1394, 0.0543], ["S", 0.8227, 0.8054, 0.9917], ["S", 0.8224, 0.8075, 0.1178], ["Mo", 0.3215, 0.4713, 0.0545], ["S", 0.9903, 0.1395, 0.9917], ["S", 0.9897, 0.1402, 0.1165], ["Mo", 0.4898, 0.8065, 0.0542], ["S", 0.1565, 0.4738, 0.9906], ["S", 0.1543, 0.4709, 0.117], ["Mo", 0.489, 0.3068, 0.0551], ["S", 0.1552, 0.9716, 0.9918], ["S", 0.1567, 0.9747, 0.1181], ["Mo", 0.6578, 0.639, 0.055], ["S", 0.3235, 0.306, 0.9915], ["S", 0.3215, 0.3062, 0.1176], ["Mo", 0.8218, 0.9726, 0.054], ["S", 0.4909, 0.6372, 0.9924], ["S", 0.4906, 0.6401, 0.1164], ["Mo", 0.6567, 0.1405, 0.0539], ["S", 0.3193, 0.8064, 0.993], ["S", 0.322, 0.8052, 0.1162], ["Mo", 0.8202, 0.4706, 0.0565], ["S", 0.4894, 0.1406, 0.9915], ["S", 0.491, 0.1418, 0.1167], ["Mo", 0.9892, 0.8075, 0.0556], ["S", 0.6565, 0.4717, 0.9933], ["S", 0.6543, 0.4728, 0.1188], ["Mo", 0.9891, 0.3069, 0.0537], ["S", 0.6558, 0.9735, 0.9909], ["S", 0.6552, 0.9738, 0.1167], ["Pr", 0.4488, 0.3979, 0.8506], ["Pr", 0.1894, 0.3775, 0.2674], ["Pr", 0.9026, 0.716, 0.7182], ["Pr", 0.5055, 0.9926, 0.8538], ["Pr", 0.2108, 0.971, 0.6276], ["O", 0.9234, 0.3404, 0.4173], ["O", 0.3055, 0.3031, 0.4464], ["Sc", 0.6777, 0.5222, 0.4914], ["O", 0.7389, 0.7832, 0.7548], ["Pr", 0.5499, 0.6825, 0.2523], ["O", 0.6286, 0.3484, 0.451], ["O", 0.2233, 0.9515, 0.4895], ["O", 0.0593, 0.2415, 0.3404], ["Pr", 0.8433, 0.0282, 0.3185], ["O", 0.5205, 0.0204, 0.7589], ["O", 0.1693, 0.7769, 0.6898], ["Pr", 0.3625, 0.836, 0.5022], ["Pr", 0.5975, 0.2565, 0.7304], ["Pr", 0.8071, 0.7081, 0.3867], ["O", 0.9967, 0.6971, 0.4372], ["O", 0.987, 0.9578, 0.3786], ["O", 0.4509, 0.3684, 0.7539], ["O", 0.4252, 0.9626, 0.2216], ["O", 0.7243, 0.0004, 0.8361], ["O", 0.7876, 0.7559, 0.4985], ["O", 0.409, 0.4956, 0.3172], ["Pr", 0.8871, 0.39, 0.3292], ["O", 0.53, 0.4423, 0.5448], ["Pr", 0.7421, 0.7785, 0.8498], ["O", 0.5812, 0.8293, 0.6673], ["O", 0.663, 0.5712, 0.6665], ["Pr", 0.8536, 0.5024, 0.8489], ["Pr", 0.8236, 0.4371, 0.6166], ["Pr", 0.0027, 0.788, 0.5277], ["Sc", 0.2972, 0.9169, 0.7433], ["O", 0.6757, 0.5503, 0.8743], ["O", 0.1468, 0.6787, 0.5521], ["Pr", 0.4041, 0.1887, 0.4964], ["O", 0.3944, 0.5447, 0.6143], ["O", 0.7788, 0.1962, 0.6876], ["Sc", 0.099, 0.8752, 0.8406], ["O", 0.7482, 0.5014, 0.342], ["O", 0.7605, 0.908, 0.2349], ["O", 0.5732, 0.5773, 0.4301], ["O", 0.4468, 0.7739, 0.8891], ["O", 0.4751, 0.2378, 0.2839], ["O", 0.9887, 0.9689, 0.8647], ["O", 0.544, 0.0727, 0.5157], ["O", 0.1652, 0.239, 0.669], ["Pr", 0.3592, 0.4977, 0.5083], ["O", 0.347, 0.1025, 0.7006], ["O", 0.214, 0.3268, 0.8387], ["O", 0.8312, 0.2757, 0.5649], ["O", 0.2697, 0.6086, 0.4537], ["O", 0.8159, 0.0449, 0.4453], ["O", 0.0035, 0.4097, 0.8287], ["O", 0.6309, 0.2661, 0.8361], ["O", 0.258, 0.5686, 0.7383], ["O", 0.7962, 0.9887, 0.5724], ["O", 0.7161, 0.1457, 0.3397], ["O", 0.328, 0.5807, 0.2185], ["O", 0.2781, 0.1711, 0.5752], ["O", 0.9163, 0.7152, 0.8131], ["O", 0.1057, 0.5205, 0.294], ["Pr", 0.6191, 0.0641, 0.6042], ["O", 0.3752, 0.9076, 0.6035], ["O", 0.1258, 0.9396, 0.7637], ["Pr", 0.002, 0.3786, 0.7313], ["Pr", 0.2614, 0.6612, 0.6369], ["Pr", 0.447, 0.6913, 0.3816], ["O", 0.5918, 0.266, 0.6344], ["Pr", 0.2378, 0.7242, 0.2446], ["Pr", 0.5, 0.6075, 0.7279], ["Pr", 0.9757, 0.1784, 0.8589], ["O", 0.8389, 0.4707, 0.7416], ["O", 0.4798, 0.6088, 0.8182], ["Pr", 0.4752, 0.0232, 0.3146], ["Pr", 0.1978, 0.1806, 0.7529], ["O", 0.042, 0.4465, 0.6403], ["Pr", 0.2505, 0.5964, 0.8329], ["O", 0.8453, 0.545, 0.5346], ["O", 0.9551, 0.8161, 0.6236], ["O", 0.2275, 0.8545, 0.3162], ["O", 0.5295, 0.7636, 0.5283], ["O", 0.9243, 0.2346, 0.2513], ["Pr", 0.6638, 0.7314, 0.6059], ["Pr", 0.06, 0.2069, 0.4282], ["Pr", 0.4979, 0.3654, 0.3683], ["Pr", 0.7286, 0.9955, 0.7388], ["Pr", 0.1733, 0.9197, 0.3925], ["Pr", 0.4179, 0.3474, 0.6337], ["Pr", 0.6748, 0.1518, 0.4361], ["O", 0.4448, 0.7886, 0.2966], ["Pr", 0.0071, 0.2295, 0.5956], ["O", 0.3345, 0.1076, 0.8606], ["O", 0.969, 0.1595, 0.7658], ["O", 0.2839, 0.836, 0.8157], ["O", 0.4917, 0.9047, 0.4155], ["Pr", 0.0181, 0.4968, 0.4867], ["Sc", 0.7264, 0.8988, 0.5004], ["O", 0.4092, 0.121, 0.3919], ["O", 0.0826, 0.6895, 0.8835], ["O", 0.1117, 0.3462, 0.5173], ["O", 0.6816, 0.7831, 0.3366], ["H", 0.7861, 0.959, 0.2014], ["H", 0.4103, 0.0241, 0.1986], ["H", 0.5053, 0.2747, 0.2481], ["H", 0.8765, 0.2207, 0.2174], ["H", 0.2983, 0.111, 0.8958], ["H", 0.5607, 0.2445, 0.8637], ["H", 0.117, 0.6996, 0.9199], ["H", 0.4546, 0.7595, 0.9269]]}, "structure_after_r2scan": {"lattice_angstrom": [[11.0, 0.0, 0.0], [-5.5, 9.526, 0.0], [0.0, 0.0, 24.74]], "sites_fractional": [["Mo", 0.1152, 0.5772, 0.0528], ["S", 0.7835, 0.2446, 0.9884], ["S", 0.7825, 0.2441, 0.1152], ["Mo", 0.2829, 0.9117, 0.051], ["S", 0.9476, 0.5754, 0.989], ["S", 0.948, 0.5786, 0.1152], ["Mo", 0.1167, 0.0781, 0.0505], ["S", 0.7838, 0.7462, 0.9875], ["S", 0.7828, 0.7436, 0.114], ["Mo", 0.2835, 0.4122, 0.0515], ["S", 0.9492, 0.0791, 0.9882], ["S", 0.951, 0.0774, 0.1143], ["Mo", 0.4499, 0.7445, 0.0522], ["S", 0.1161, 0.4122, 0.9886], ["S", 0.1177, 0.4114, 0.1157], ["Mo", 0.4501, 0.2452, 0.0502], ["S", 0.117, 0.9114, 0.9873], ["S", 0.1165, 0.9118, 0.1141], ["Mo", 0.6168, 0.5779, 0.0501], ["S", 0.2831, 0.2462, 0.9873], ["S", 0.2835, 0.2445, 0.114], ["Mo", 0.7832, 0.9114, 0.0517], ["S", 0.4494, 0.5786, 0.9878], ["S", 0.4516, 0.5779, 0.1146], ["Mo", 0.6166, 0.0775, 0.0517], ["S", 0.2815, 0.7426, 0.9901], ["S", 0.2832, 0.7461, 0.1153], ["Mo", 0.7818, 0.4105, 0.0519], ["S", 0.4513, 0.0771, 0.9874], ["S", 0.4501, 0.0798, 0.1132], ["Mo", 0.9501, 0.745, 0.0507], ["S", 0.6169, 0.411, 0.9873], ["S", 0.6145, 0.4111, 0.1143], ["Mo", 0.9503, 0.2452, 0.0521], ["S", 0.6168, 0.9111, 0.9891], ["S", 0.6163, 0.9111, 0.1154], ["Pr", 0.4743, 0.4118, 0.845], ["Pr", 0.1853, 0.4075, 0.2715], ["Pr", 0.924, 0.7409, 0.7152], ["Pr", 0.5118, 0.0106, 0.8508], ["Pr", 0.2294, 0.9772, 0.6202], ["O", 0.9276, 0.3659, 0.4274], ["O", 0.3114, 0.3227, 0.4453], ["Sc", 0.6876, 0.537, 0.4934], ["O", 0.7589, 0.8041, 0.7554], ["Pr", 0.5516, 0.7059, 0.2587], ["O", 0.6331, 0.3676, 0.4508], ["O", 0.2314, 0.9713, 0.4947], ["O", 0.0495, 0.2834, 0.3443], ["Pr", 0.8531, 0.0569, 0.3186], ["O", 0.5353, 0.0436, 0.7582], ["O", 0.1794, 0.7956, 0.6891], ["Pr", 0.3726, 0.8581, 0.5054], ["Pr", 0.6178, 0.2757, 0.7286], ["Pr", 0.8056, 0.7391, 0.3923], ["O", 0.9975, 0.7274, 0.4363], ["O", 0.9946, 0.994, 0.3791], ["O", 0.4732, 0.3849, 0.7518], ["O", 0.417, 0.9946, 0.2244], ["O", 0.7305, 0.0085, 0.8397], ["O", 0.7897, 0.7717, 0.501], ["O", 0.4095, 0.5194, 0.3197], ["Pr", 0.8922, 0.4287, 0.3432], ["O", 0.5364, 0.4533, 0.5459], ["Pr", 0.7702, 0.7914, 0.8475], ["O", 0.6037, 0.8478, 0.6717], ["O", 0.6947, 0.5952, 0.6681], ["Pr", 0.8779, 0.519, 0.8382], ["Pr", 0.8421, 0.4615, 0.6203], ["Pr", 0.0078, 0.8034, 0.5273], ["Sc", 0.3077, 0.9382, 0.7402], ["O", 0.7015, 0.5608, 0.8772], ["O", 0.1585, 0.713, 0.5575], ["Pr", 0.4089, 0.2088, 0.4969], ["O", 0.4277, 0.5724, 0.624], ["O", 0.8006, 0.2123, 0.6866], ["Sc", 0.1212, 0.8938, 0.8412], ["O", 0.7497, 0.5348, 0.3465], ["O", 0.769, 0.9103, 0.2363], ["O", 0.5727, 0.5985, 0.434], ["O", 0.4266, 0.7882, 0.8949], ["O", 0.4836, 0.259, 0.2889], ["O", 0.0055, 0.9788, 0.8706], ["O", 0.5521, 0.0977, 0.5179], ["O", 0.1728, 0.287, 0.6747], ["Pr", 0.3751, 0.5188, 0.5072], ["O", 0.3547, 0.1204, 0.6952], ["O", 0.2328, 0.3209, 0.8363], ["O", 0.8527, 0.3024, 0.5639], ["O", 0.2779, 0.6314, 0.4578], ["O", 0.823, 0.0654, 0.448], ["O", 0.0291, 0.4238, 0.8266], ["O", 0.6399, 0.283, 0.837], ["O", 0.2826, 0.5939, 0.7355], ["O", 0.8077, 0.0093, 0.574], ["O", 0.729, 0.1812, 0.3393], ["O", 0.3319, 0.6074, 0.2162], ["O", 0.2759, 0.1888, 0.5776], ["O", 0.9372, 0.736, 0.811], ["O", 0.0811, 0.5382, 0.2856], ["Pr", 0.6415, 0.0896, 0.6037], ["O", 0.4015, 0.9195, 0.6054], ["O", 0.1421, 0.9609, 0.7646], ["Pr", 0.0285, 0.3849, 0.727], ["Pr", 0.2832, 0.6794, 0.6399], ["Pr", 0.4522, 0.7163, 0.3858], ["O", 0.6102, 0.2863, 0.636], ["Pr", 0.2447, 0.7547, 0.2492], ["Pr", 0.5258, 0.6284, 0.7264], ["Pr", 0.992, 0.1888, 0.8562], ["O", 0.8588, 0.4866, 0.7397], ["O", 0.497, 0.6259, 0.8222], ["Pr", 0.4787, 0.0461, 0.3219], ["Pr", 0.2142, 0.1969, 0.7505], ["O", 0.0602, 0.4705, 0.6386], ["Pr", 0.2695, 0.6169, 0.8271], ["O", 0.8536, 0.5617, 0.5372], ["O", 0.9721, 0.8414, 0.6233], ["O", 0.2321, 0.8769, 0.3221], ["O", 0.5378, 0.7809, 0.5299], ["O", 0.9724, 0.2086, 0.238], ["Pr", 0.6798, 0.7507, 0.606], ["Pr", 0.0627, 0.2337, 0.4306], ["Pr", 0.4998, 0.3881, 0.3717], ["Pr", 0.739, 0.0108, 0.7408], ["Pr", 0.1738, 0.9465, 0.397], ["Pr", 0.4289, 0.3594, 0.6337], ["Pr", 0.6833, 0.1738, 0.4392], ["O", 0.4433, 0.8109, 0.2989], ["Pr", 0.0219, 0.2448, 0.5969], ["O", 0.3334, 0.0977, 0.8636], ["O", 0.9804, 0.1626, 0.7662], ["O", 0.2958, 0.8482, 0.8123], ["O", 0.5003, 0.9333, 0.4163], ["Pr", 0.0301, 0.5081, 0.4999], ["Sc", 0.7332, 0.9184, 0.5022], ["O", 0.4123, 0.1414, 0.396], ["O", 0.0907, 0.7018, 0.8843], ["O", 0.1301, 0.3662, 0.5205], ["O", 0.6804, 0.8151, 0.3412], ["H", 0.8221, 0.9682, 0.2064], ["H", 0.4063, 0.0745, 0.2167], ["H", 0.5307, 0.3047, 0.256], ["H", 0.9136, 0.2005, 0.208], ["H", 0.2924, 0.126, 0.8922], ["H", 0.6318, 0.2971, 0.8754], ["H", 0.1542, 0.7152, 0.9136], ["H", 0.4918, 0.756, 0.9018]]}, "definitions": "The barrier for holes is the channel's valence edge less the insulator's, and that for electrons is the insulator's conduction edge less the channel's. By our own rule, the glass's valence edge passes over one filled level for every 20 anions, which in oxides usually puts it 0.2 to 0.7 eV under the highest, and with nitrogen can put it further. Its conduction edge passes over up to as many empty levels that are spread over fewer than ten atoms.", "run_times": ["r²SCAN and HSE06 on the channel in our DFT code, 2 runs (3 to 12 atoms): 8 to 30 s each on 16 vCPUs (AMD EPYC, Intel Xeon).", "melt, quench and vibrations of the glass with PET-MAD, 6 runs (95 atoms): 1,530 to 3,794 s each on 4 vCPUs (AMD EPYC).", "r²SCAN relaxation of the glass in our DFT code, 6 runs (95 atoms): 206 to 412 s each on 16 vCPUs (AMD EPYC).", "levels of the glass in our DFT code, once with HSE06 and twice with dielectric-dependent PBE0, 6 runs (95 atoms): 290 to 715 s each on 16 vCPUs (AMD EPYC, Intel Xeon).", "melt and quench of the film with PET-MAD, 16 runs (112 atoms): 1,298 to 3,862 s each on 4 vCPUs (AMD EPYC, Intel Xeon).", "relaxation of the sheet on the film with PET-MAD and D3, 16 runs (148 atoms): 189 to 588 s each on 4 vCPUs (AMD EPYC, Intel Xeon).", "r²SCAN+rVV10 relaxation of the stack in our DFT code, 16 runs (148 atoms): 79 to 340 s each on 16 vCPUs (AMD EPYC, Intel Xeon)."]}